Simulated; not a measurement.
{"formula": "AgAs2Br", "space_group": "P3m1", "property": "one free layer's structure and bands, and the energy to peel it off the crystal", "method": {"name": "r²SCAN+rVV10", "program": "dft", "known_error": "In our tests its exfoliation energies lay within the wide scatter of measurements for three crystals and 35% under the one measurement for a fourth, and of gapless layers only graphene has been compared, whose work function it put 0.3 eV too low."}, "notes": ["The layer is polar, so its work functions are for its lower face and then its upper one, by the heights in its structure.", "The layer's values leave out spin–orbit coupling.", "The layer was relaxed with about 14 Å of vacuum between its images, keeping its symmetry, and wasn't tested for distortions or unstable vibrations. Its cell is converged to about 0.3% by its stress, with any steps made between relaxations in fixed cells.", "The space group and the ground state are the bulk crystal's, as are the sizes of the errors in the later notes, though their warnings about the method hold for the layer too.", "The remaining notes are on the crystal's structure and ground state.", "r²SCAN+rVV10 puts Cu's and Ag's filled d levels too high, so such a compound's gap is typically 0.6 to 1.1 eV too narrow, and can close."], "caution": "Some of these results are doubtful; see the notes after them.", "structure": {"free_layer": {"layer_group_in_its_standard_setting": "p3m1", "cell": {"a": 3.703, "b": 3.703, "gamma": 120.0}, "columns": ["element", "x", "y", "height_Å"], "atoms": [["Ag", 0.0, 0.0, -1.109], ["As", 0.0, 0.0, 1.349], ["As", 0.6667, 0.3333, 2.678], ["Br", 0.3333, 0.6667, -2.678]], "relaxed_in": "r²SCAN+rVV10"}, "bulk_crystal": {"cell": {"a": 3.723, "c": 8.127}, "sites": [["Ag", "1a", 0, 0, 0], ["As", "1a", 0, 0, 0.3059], ["As", "1b", "1/3", "2/3", 0.4676], ["Br", "1c", "2/3", "1/3", 0.7966]], "relaxed_in": "r²SCAN+rVV10", "starting_structure": "a calculated one from the Alexandria database"}}, "values": {"exfoliation_energy_meV_per_Å2": 38.4, "exfoliation_energy_meV_per_atom": 115, "layer_band_gap_eV": 0.0, "layer_work_function_eV": [6.63, 4.03], "layer_step_in_vacuum_level_eV": 2.6, "layer_magnetic_order": "none", "layer_thickness_between_outermost_nuclei_Å": 5.36, "layer_strain_when_freed_percent": -0.6, "layer_spacing_in_the_crystal_Å": 8.13, "shortest_contact_between_layers_Å": 3.43}, "ground_state": {"method": "r²SCAN+rVV10", "program": "dft", "energy_above_hull_meV_per_atom": 45, "magnetic_order": "none"}, "notes_on_the_results": {"notes": ["The layer's bands touch or nearly do, so in this method any gap is under 0.05 eV.", "The shortest contact between the crystal's layers is As–Br, which may be partly a chemical bond, unlike those in the van der Waals crystals of our tests."]}, "run_times": {"this_property": ["r²SCAN+rVV10 single point, 9 runs (4 atoms): from 12 s to 35 s (both of those: 405 k-points) on 4 vCPUs (Intel Xeon), summing to 2.9 min.", "r²SCAN+rVV10 relaxation in a fixed cell, 3 runs (4 atoms, 81 k-points, cell with vacuum): from 20 s (4 steps) to 22 s (5 steps) on 4 vCPUs (Intel Xeon), summing to 62 s.", "r²SCAN+rVV10 single point with band energies, 2 runs (4 atoms, 225 k-points, cell with vacuum): 21 s (bands at 13 k-points) and 38 s (bands at 115 k-points) on 4 vCPUs (Intel Xeon).", "r²SCAN+rVV10 single point with band energies (4 atoms, 225 k-points, bands at 348 k-points, cell with vacuum): 16 s on 16 vCPUs (Intel Xeon).", "Together these used 24 vCPU-minutes."]}}